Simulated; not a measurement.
{"formula": "Cs4AgIBr2", "space_group": "P2/m", "property": "refractive index and optical absorption", "method": {"name": "r²SCAN+rVV10 by independent particles, moved to HSE06's gap, without excitons, local fields, phonons or spin–orbit coupling", "program": "dft", "known_error": "In our tests on 54 crystals with direct gaps over 1.2 eV, it missed the refractive index measured below the gap by 3% on average, while Abbe numbers were about a quarter too high, and absorption near the edge was often only half the measured."}, "notes": ["If p, d or f levels of I form a band edge, spin–orbit coupling mixes them, which can shrink the spread between polarisations.", "The onsets share the error of HSE06's gap. In our tests on 80 compounds of Cu or Ag, HSE06 missed the measured gap by 0.35 eV on average, and was usually too narrow.", "Coordinates of k are in the reciprocal axes of the conventional cell.", "The remaining notes are on the crystal's structure and ground state.", "r²SCAN+rVV10 puts Cu's and Ag's filled d levels too high, so such a compound's gap is typically 1 to 2 eV too narrow, and can close."], "structure": {"cell": {"a": 9.063, "b": 5.213, "c": 9.088, "beta": 109.25}, "sites": [["Cs", "2m", 0.2415, 0, 0.7343], ["Cs", "2n", 0.252, 0.5, 0.264], ["Ag", "1a", 0, 0, 0], ["I", "1e", 0.5, 0.5, 0], ["Br", "1f", 0, 0.5, 0.5], ["Br", "1g", 0.5, 0, 0.5]], "relaxed_in": "r²SCAN+rVV10", "starting_structure": "a calculated one from the Alexandria database"}, "values": {"refractive_index_at_long_wavelengths": 1.82, "electronic_permittivity": 3.3, "refractive_index_at_589_nm": 1.98, "refractive_index_at_589_nm_by_polarisation": {"along a": 1.94, "perpendicular to the ab plane": 1.96, "along b": 2.03}, "birefringence_at_long_wavelengths": 0.018, "birefringence_at_589_nm": 0.087, "abbe_number": null, "onset_of_direct_absorption_at_1_per_μm_eV": 2.66, "onset_above_band_gap_eV": 0.11, "onset_of_direct_absorption_at_10_per_μm_eV": 2.72, "direct_absorption_at_589_nm_per_μm": 0, "efficiency_of_an_ideal_solar_cell_0.5_μm_thick_by_direct_absorption_percent": 9.1}, "ground_state": {"method": "r²SCAN+rVV10", "program": "dft", "energy_above_hull_meV_per_atom": 97, "magnetic_order": "none"}, "notes_on_the_results": {"notes": ["Every transition is moved up by 0.26 eV, which makes the least direct gap 2.66 eV, as in HSE06. The band gap in HSE06 is 2.54 eV, and without phonons nothing is absorbed between the two.", "The transition across r²SCAN+rVV10's least direct gap, at the zone-boundary point k = (0, 0.5, 0), is allowed: its Kane energy 2|p|²/m is 1.38 eV, as a mean over polarisations.", "Some polarisation reaches 1 per μm at 2.66 eV, and at 2.90 eV all of them do, a spread of 0.25 eV. The first polarisation lies along b and the last at 25° from a, 90° apart.", "Up to 10 eV, the mean ε₂, smoothed by 0.1 eV, has peaks of 4.4 at 3.4 eV, 2.3 at 6.1 eV and 2.9 at 8.5 eV.", "The mean index rises by 0.2793 from 656 to 486 nm, for an Abbe number of 3.5, which doesn't count, since the crystal absorbs at or near those wavelengths.", "Sunlight (AM1.5G) offers 5.7 mA/cm² above the band gap of 2.54 eV, of which a film 500 nm thick on a mirror, with no reflection at its front, absorbs 4.4 by direct transitions. With only the radiative loss of a perfect absorber with that gap, a film's efficiency would be 9.1%."]}, "run_times": {"this_property": ["HSE06 single point with band energies (8 atoms, 45 k-points, bands at 8 k-points): 32 s on 16 vCPUs (Intel Xeon).", "r²SCAN+rVV10 single point with independent-particle optics (8 atoms, 48 k-points, 109 bands, k·p interpolation between the k-points): 74 s on 4 vCPUs (Intel Xeon).", "r²SCAN+rVV10 single point with independent-particle optics (8 atoms, 48 k-points, 1 k-point for the optics, 21 empty bands): 44 s on 4 vCPUs (Intel Xeon).", "Together these used 16 vCPU-minutes."]}}